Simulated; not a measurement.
{"material": "amorphous Al₆₁Si₁₆P₁₂B₁₁ oxide", "family": "silicate glasses and oxynitrides", "design": {"base": "Al", "second": "B", "second_percent": 11, "third": "Si", "third_percent": 16, "fourth": "P", "fourth_percent": 12, "nitrogen": 0}, "nominal_atomic_percent": {"Al": 22.59, "B": 4.07, "O": 62.96, "P": 4.44, "Si": 5.93}, "method": "One cell of this glass, which learned potentials quenched from the melt and DFT then relaxed. One cell's values scatter about the glass's. Springs kept the hot anions from pairing. So fast a quench leaves more disorder than a real glass has, and the composition may really crystallise or unmix. VASP then calculated the cells in r²SCAN+rVV10 at one k-point, without spin. A cell counts as relaxed if no force is over 0.15 eV/Å. A learned potential proposes how the ions follow a strain or a field, and directions in which it slides are pinned. That can leave one cell's modulus a fifth too high. The moduli are Voigt's averages, an upper bound. Neighbours are counted within 1.32 times the cation's usual distance to its three nearest anions, and their means are over the cations. The mean bond length averages each kind of bond's median. The formation energy is from the elements' crystals and molecules, whose runs had their own cutoff and k-meshes, with no correction. The electrons' responses are plain r²SCAN's. The spectrum is of independent electrons on a finer mesh, with the empty bands raised by HSE06's shift. Tauc's line is fitted where α is 30,000 to 200,000 per cm, and no gap is given where it ends well below the cells' lowest transitions. The index is at 633 nm, from ε∞ in a finite field, with that spectrum's dispersion.", "check_against_measurements": {"summary": "Against measurements on dense films and bulk glasses of oxides and oxynitrides, this method's mean error, and its root-mean-square error in a change, were: density 1% low and 5% (45 cases); Young's modulus 18% low and 21% (29 cases); index 1% high and 3% (34 cases); dielectric constant κ 3% low and 37% (76 cases); Tauc gap 13% low and 23% (31 cases, and 1 with no value). Over amorphous materials of all sorts, they were 1% high and 2% for 50 bond lengths, and 1% high and 13% for 53 coordination numbers. No formation energy or thermal conductivity was compared.", "properties": {"density": {"bar": "met", "least_change_taken_as_resolved": "12%"}, "Young's modulus": {"bar": "missed, with an error in a change of 21% (23% among films), against a bar of 11% and 64% for predicting no change", "least_change_taken_as_resolved": "26%"}, "refractive index": {"bar": "missed, with an error in a change of 4.1% among films, against a bar of 3.5% and 19% for predicting no change", "least_change_taken_as_resolved": "7%"}, "dielectric constant κ": {"bar": "missed, with an error in a change of 37% (45% among films), against a bar of 15% and 90% for predicting no change", "least_change_taken_as_resolved": "45%"}, "Tauc gap": {"bar": "missed, with an error in a change of 23%, against a bar of 9% and 39% for predicting no change", "least_change_taken_as_resolved": "26%"}, "mean bond length": {"bar": "missed, with an error in a change of 2.7% among films, against a bar of 2% and 22% for predicting no change", "least_change_taken_as_resolved": "4%"}, "mean coordination number": {"bar": "missed, with an error in a change of 13% (15% among films), against a bar of 10% and 69% for predicting no change", "least_change_taken_as_resolved": "17%"}}}, "atoms_in_the_cell": {"Al": 23, "B": 4, "O": 65, "P": 5, "Si": 6}, "density_g_per_cm3": 2.854, "youngs_modulus_gpa": 100.25, "mean_coordination": 4.368, "mean_bond_length_angstrom": 1.719, "formation_energy_ev_per_atom": -2.977, "static_dielectric_constant": 7.402, "refractive_index": 1.598, "tauc_gap_ev": 6.771, "bulk_modulus_gpa": 58.932, "shear_modulus_gpa": 41.205, "electronic_dielectric_constant": 2.523, "hse06_gap_between_levels_at_gamma_ev": 5.993, "failures": [], "structure_from_the_learned_potential": {"cubic_cell_side_angstrom": 10.567, "positions_angstrom": {"Al": [[6.847, 5.732, 0.605], [8.43, 1.557, 8.122], [8.385, 0.151, 0.468], [0.611, 6.052, 3.6], [3.164, 10.37, 1.745], [8.016, 2.765, 2.652], [4.495, 7.853, 0.904], [9.43, 3.992, 7.643], [3.092, 9.781, 9.183], [9.189, 3.16, 0.112], [2.943, 2.45, 3.009], [0.258, 2.244, 6.28], [7.693, 9.112, 7.002], [8.854, 8.056, 4.16], [8.545, 6.259, 5.845], [4.58, 8.662, 6.657], [5.531, 0.785, 6.895], [8.821, 6.085, 9.232], [5.86, 3.145, 1.141], [3.625, 3.654, 8.107], [9.046, 10.409, 2.833], [1.46, 8.258, 6.898], [5.304, 1.48, 3.79]], "B": [[7.364, 8.094, 2.037], [6.066, 5.231, 4.627], [9.256, 6.394, 1.694], [8.969, 0.355, 5.494]], "O": [[6.818, 6.025, 9.341], [2.186, 1.124, 0.921], [2.694, 4.344, 6.858], [8.511, 1.654, 9.944], [6.051, 9.608, 6.993], [5.362, 4.858, 1.058], [9.822, 6.558, 4.651], [1.307, 6.561, 6.681], [8.507, 0.156, 6.836], [6.679, 10.366, 10.391], [1.806, 1.618, 6.261], [8.574, 6.135, 0.518], [9.321, 4.352, 9.382], [10.273, 9.016, 3.453], [4.677, 8.261, 4.902], [10.161, 7.276, 9.529], [6.599, 1.254, 8.324], [4.544, 8.985, 2.429], [10.035, 2.237, 7.852], [9.599, 9.8, 9.946], [2.758, 2.949, 9.431], [5.377, 7.089, 7.411], [4.759, 4.919, 8.608], [8.45, 10.126, 4.502], [5.436, 2.025, 10.437], [1.88, 0.443, 9.05], [1.641, 7.482, 3.469], [8.843, 5.697, 7.438], [8.257, 8.004, 5.833], [10.418, 5.878, 2.033], [1.618, 4.982, 4.496], [5.716, 10.378, 4.079], [3.431, 3.934, 2.316], [6.396, 7.442, 1.181], [7.199, 5.915, 4.823], [3.624, 6.598, 1.738], [0.458, 2.426, 0.049], [2.021, 9.913, 3.048], [7.929, 1.065, 2.12], [8.452, 7.165, 2.552], [3.045, 8.708, 7.697], [9.659, 2.975, 1.863], [6.125, 2.719, 2.81], [6.341, 1.651, 5.499], [4.09, 1.143, 2.458], [1.245, 2.253, 3.01], [10.246, 0.427, 1.675], [5.182, 5.541, 3.625], [8.307, 8.357, 8.451], [4.622, 0.141, 8.985], [4.319, 2.255, 7.2], [4.648, 7.172, 9.779], [0.161, 8.994, 7.848], [0.148, 4.08, 6.374], [6.731, 8.281, 3.412], [1.366, 9.12, 5.345], [3.402, 9.244, 0.305], [8.166, 3.25, 4.351], [4.021, 0.093, 6.161], [3.783, 2.214, 4.604], [8.128, 9.259, 1.675], [5.871, 4.135, 5.448], [7.911, 3.107, 7.021], [9.857, 1.292, 5.195], [7.54, 3.783, 0.929]], "P": [[5.345, 6.319, 8.731], [1.244, 8.887, 3.832], [9.757, 8.648, 8.988], [5.372, 8.965, 3.735], [5.838, 0.79, 9.641]], "Si": [[1.868, 1.748, 9.991], [0.408, 1.882, 1.695], [4.276, 5.276, 2.301], [1.512, 5.07, 6.099], [7.12, 3.096, 5.563], [3.338, 1.57, 6.041]]}}, "structure_relaxed_by_dft": {"cubic_cell_side_angstrom": 10.565, "positions_angstrom": {"Al": [[6.84, 5.74, 0.606], [8.436, 1.555, 8.119], [8.399, 0.151, 0.473], [0.614, 6.054, 3.6], [3.163, 10.361, 1.75], [8.023, 2.775, 2.647], [4.487, 7.852, 0.899], [9.434, 3.992, 7.64], [3.101, 9.781, 9.176], [9.194, 3.155, 0.112], [2.941, 2.445, 3.014], [0.255, 2.246, 6.256], [7.689, 9.11, 7.002], [8.847, 8.062, 4.162], [8.55, 6.259, 5.841], [4.574, 8.669, 6.651], [5.536, 0.787, 6.893], [8.808, 6.077, 9.229], [5.859, 3.143, 1.146], [3.635, 3.654, 8.102], [9.042, 10.421, 2.838], [1.462, 8.263, 6.901], [5.31, 1.477, 3.783]], "B": [[7.359, 8.097, 2.036], [6.053, 5.236, 4.634], [9.254, 6.386, 1.695], [8.955, 0.353, 5.491]], "O": [[6.816, 6.02, 9.336], [2.154, 1.118, 0.929], [2.701, 4.348, 6.858], [8.519, 1.649, 9.939], [6.05, 9.608, 6.988], [5.369, 4.858, 1.073], [9.818, 6.558, 4.642], [1.307, 6.566, 6.671], [8.504, 0.156, 6.84], [6.689, 10.37, 10.393], [1.802, 1.619, 6.253], [8.567, 6.127, 0.518], [9.32, 4.346, 9.38], [10.276, 9.034, 3.476], [4.67, 8.261, 4.9], [10.146, 7.268, 9.522], [6.605, 1.25, 8.321], [4.534, 8.981, 2.427], [10.036, 2.238, 7.833], [9.597, 9.785, 9.951], [2.767, 2.94, 9.424], [5.377, 7.094, 7.414], [4.765, 4.918, 8.601], [8.427, 10.119, 4.5], [5.453, 2.031, 10.428], [1.883, 0.436, 9.046], [1.635, 7.488, 3.475], [8.844, 5.695, 7.436], [8.264, 8.005, 5.839], [10.42, 5.876, 2.036], [1.626, 4.98, 4.488], [5.702, 10.374, 4.075], [3.434, 3.927, 2.32], [6.388, 7.448, 1.172], [7.192, 5.913, 4.841], [3.613, 6.596, 1.733], [0.455, 2.43, 0.037], [2.028, 9.911, 3.055], [7.925, 1.075, 2.118], [8.448, 7.165, 2.554], [3.048, 8.705, 7.701], [9.667, 2.965, 1.859], [6.129, 2.72, 2.815], [6.339, 1.648, 5.494], [4.089, 1.145, 2.445], [1.245, 2.242, 3.019], [10.234, 0.419, 1.661], [5.172, 5.554, 3.628], [8.294, 8.366, 8.457], [4.63, 0.143, 8.994], [4.322, 2.249, 7.201], [4.649, 7.158, 9.782], [0.151, 8.983, 7.846], [0.154, 4.081, 6.364], [6.715, 8.274, 3.412], [1.38, 9.123, 5.35], [3.404, 9.249, 0.302], [8.162, 3.262, 4.347], [4.018, 0.083, 6.171], [3.785, 2.196, 4.601], [8.125, 9.266, 1.69], [5.856, 4.132, 5.453], [7.91, 3.105, 7.018], [9.85, 1.284, 5.179], [7.545, 3.774, 0.935]], "P": [[5.345, 6.317, 8.727], [1.246, 8.893, 3.841], [9.748, 8.641, 8.987], [5.362, 8.963, 3.733], [5.848, 0.793, 9.639]], "Si": [[1.862, 1.747, 9.981], [0.423, 1.869, 1.686], [4.268, 5.278, 2.303], [1.519, 5.072, 6.094], [7.114, 3.099, 5.562], [3.335, 1.561, 6.041]]}}, "run_times": ["melt and quench on the learned potential PET-MAD-S 1.6 (with VASP's single points, to correct its pressure), 6 runs (97 to 103 atoms): 5,114 to 8,011 s each on 4 vCPUs (AMD EPYC).", "r²SCAN+rVV10 relaxation in VASP, 6 runs (97 to 103 atoms): 215 to 343 s each on 16 vCPUs (AMD EPYC, Intel Xeon).", "r²SCAN response to a field in VASP, 4 runs (97 to 103 atoms): 477 to 992 s each on 16 vCPUs (AMD EPYC, Intel Xeon).", "r²SCAN+rVV10 force constants in VASP, 4 runs (97 to 103 atoms): 391 to 649 s each on 16 vCPUs (AMD EPYC, Intel Xeon).", "r²SCAN+rVV10 elastic constants in VASP, 6 runs (97 to 103 atoms): 513 to 991 s each on 16 vCPUs (AMD EPYC, Intel Xeon).", "HSE06 levels in VASP, 4 runs (97 to 103 atoms): 84 to 226 s each on 16 vCPUs (AMD EPYC, Intel Xeon).", "r²SCAN optical spectrum in VASP, 4 runs (97 to 103 atoms): 383 to 604 s each on 16 vCPUs (AMD EPYC, Intel Xeon)."]}